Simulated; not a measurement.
{"formula": "LiNb3O8", "space_group": "C2/c", "property": "large polarons", "method": {"name": "r²SCAN, by Fröhlich's model and Feynman's solution of it, from the band masses, the Born charges and the vibrations at Γ", "program": "dft", "known_error": "In our tests on six simple semiconductors and halides, the electrons' coupling lay within 20% of the value that follows from measurements in five (listed by Devreese, arXiv:cond-mat/0004497) and was half of it in CuCl (whose measured phonon we took from memory), and holes, edges of d or f bands and compounds of Pb, Bi or Po weren't tested."}, "notes": ["Masses are in electron masses, at the polar phonons' energy from each band edge, and α is the Fröhlich coupling. The model leaves out short-range forces, which can trap a carrier whatever its α.", "Here k is in the reciprocal vectors of the cell that is given.", "The remaining notes are on the crystal's structure and ground state.", "In a wide-gap oxide of Ti, V, Nb, Ta, Mo or W, the gap in r²SCAN is typically 0 to 15% below the measured edge of absorption, by our tests."], "structure": {"cell": {"a": 9.47, "b": 11.601, "c": 5.021, "beta": 90.96}, "sites": [["Li", "4e", 0, 0.1607, 0.25], ["Nb", "4e", 0, 0.6622, 0.25], ["Nb", "8f", 0.237, 0.0908, 0.7494], ["O", "8f", 0.1154, 0.197, 0.6016], ["O", "8f", 0.1182, 0.3202, 0.074], ["O", "8f", 0.1311, 0.4363, 0.5779], ["O", "8f", 0.1469, 0.0493, 0.0656]], "relaxed_in": "r²SCAN", "starting_structure": "a guess, made by putting other elements into another crystal's structure, and relaxing or resizing it with learned potentials"}, "values": {"electron_frohlich_coupling": 2.62, "electron_polaron_binding_meV": 235, "electron_polaron_mass_m_e": 2.9, "hole_frohlich_coupling": 3.54, "hole_polaron_binding_meV": 323, "hole_polaron_mass_m_e": null, "mean_longitudinal_polar_phonon_meV": 87}, "ground_state": {"method": "r²SCAN", "program": "dft", "energy_above_hull_meV_per_atom": 0, "magnetic_order": "none"}, "notes_on_the_results": {"notes": ["ε∞ is 5.19 and ε₀ is 30.1, and 1/ε∞ − 1/ε₀, as a mean over directions, is 0.159. The longitudinal polar modes that screen most lie between 45 and 110 meV.", "Electrons, at a point near k = (0.1, 0, −0.25): the conductivity mass is 1.7, and α uses ⟨√m⟩² = 1.7. Summed over the polar modes, α is 2.62, and with a mean phonon of 87 meV the length √(ħ/2mω) is 5.1 Å. That is only a few atomic spacings, so the model's values are rough, and the carrier may well trap itself and hop. The polaron is bound by 235 meV, and its mass is 2.9.", "Holes, at Γ: the conductivity mass is 3.4, and α uses ⟨√m⟩² = 3.0. Summed over the polar modes, α is 3.54, and with a mean phonon of 87 meV the length √(ħ/2mω) is 3.8 Å. The polaron is bound by 323 meV, and its mass is 9.2. With the band's anisotropy, the coupling adds to the polaron's mass, to first order, as α = 4.56 would in a round band. By direction and band, the masses run from about 1.1 to 7.8 or more, so one mass stands for them only roughly. So heavy a carrier, with so short a length, may really be a small polaron, which this model doesn't describe. Many carriers would lie further from the edge than the band was followed, so the conductivity mass and the polaron's mass are rough. The band is no ellipsoid, and by a rough estimate its warping could change the polaron's mass by over a fifth. So the polaron's mass counts as no value.", "Each band within 0.12 eV of an edge is calculated out to 0.4 Å⁻¹ from it, and interpolated smoothly between the calculated directions. The conductivity mass is from the carriers' mean squared speed in those bands, by Boltzmann's weights. Their kT is set to two fifths of the phonons' energy, so that a parabolic band's current would be carried at that energy.", "For the coupling and the range of masses, a band is taken as a parabola in each direction, which understates α and the polaron's mass where it flattens further out. Where it doesn't reach the phonons' energy, the parabola is fitted where it comes nearest to that, and is rough. In the coupling, a split-off band counts by its Boltzmann factor at 300 K, or is left out if it's over 0.04 eV away and flat in some direction. A polaron's mass is the conductivity mass times the factor that Feynman's whole solution gives for the ellipsoid that best fits its band."]}, "run_times": {"this_property": ["r²SCAN DFPT Γ-point phonons, permittivity and Born charges with their ground state (24 atoms, 36 k-points, further k-points of its own for the field's response): 47 s on 16 vCPUs (AMD EPYC).", "r²SCAN single point with band energies, 2 runs (24 atoms, 36 k-points): 12 s (bands at 105 k-points) and 15 s (bands at 196 k-points) on 16 vCPUs (AMD EPYC).", "r²SCAN single point with band energies, 2 runs (24 atoms, 36 k-points): 9 s (bands at 10 k-points) and 53 s (bands at 169 k-points) on 4 vCPUs.", "Together these used 24 vCPU-minutes."]}}